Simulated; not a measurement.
{"formula": "Sr6Cr2RuO12", "space_group": "P-1", "property": "band gap", "method": {"name": "HSE06, without phonons or spin–orbit coupling", "program": "dft", "known_error": "In our tests on 44 magnetic insulators of 3d metals, HSE06 missed the measured gap, mostly an edge of absorption, by 0.7 eV on average, and was usually too wide."}, "notes": ["Whether the gap is direct is left open, since the calculated cell is nearly 3 copies of a smaller one, whose bands it folds together.", "An atomic sphere holds only a third to three quarters of a 4d or 5d ion's spin.", "The remaining notes are on the crystal's structure and ground state.", "r²SCAN+U can choose the wrong magnetic order, or give one to a crystal that really has none.", "With a U, an order of the d orbitals can distort a crystal far more than it really does."], "caution": "Some of these results are doubtful; see the notes after them.", "structure": {"cell": {"a": 5.44, "b": 6.847, "c": 8.564, "alpha": 112.11, "beta": 107.66, "gamma": 90.34}, "sites": [["Sr", "2i", 0.1168, 0.7134, 0.2432], ["Sr", "2i", 0.2139, 0.2904, 0.4359], ["Sr", "2i", 0.4521, 0.7078, 0.9033], ["Cr", "2i", 0.3363, 0.9993, 0.6634], ["Ru", "1a", 0, 0, 0], ["O", "1b", 0, 0, 0.5], ["O", "1f", 0.5, 0, 0.5], ["O", "2i", 0.0522, 0.3176, 0.1057], ["O", "2i", 0.1731, 0.0003, 0.8347], ["O", "2i", 0.28, 0.6843, 0.5631], ["O", "2i", 0.328, 0.0004, 0.1685], ["O", "2i", 0.3859, 0.316, 0.7736]], "relaxed_in": "r²SCAN+U (U = 1 eV on Cr)", "starting_structure": "a guess, made by putting other elements into another crystal's structure, and relaxing or resizing it with learned potentials"}, "values": {"band_gap_eV": 0.67, "gap_type": null, "least_direct_gap_eV": null, "sizes_of_the_largest_moments_within_atomic_spheres_μB": {"Cr": 2.02, "Ru": 1.55, "O": 0.14}}, "ground_state": {"method": "r²SCAN+U", "program": "dft", "energy_above_hull_meV_per_atom": 6, "band_gap_eV": 0.16, "magnetic_order": "ferrimagnetic", "kind_of_order_is_decided_in_this_method": false}, "notes_on_the_results": {"notes": ["HSE06 can hold up moments and open a false gap in a compound of a 4d or 5d metal that is really a metal, as many ruthenates and molybdates are.", "The remaining notes are on the crystal's structure and ground state.", "The crystal's relaxation began in space group C2/m with 21 atoms in the primitive cell, and didn't keep that symmetry.", "The magnetic order is undecided, since the lowest states are too close to rank with confidence.", "The ground state leaves out spin–orbit coupling, which is strong on Ru, and can change or remove the moments, and with them the order and any gap."]}, "run_times": {"this_property": ["HSE06 single point with band energies, 3 runs (21 atoms, 36 k-points, spin-polarised): from 1.9 min to 2.2 min (both of those: bands at 11 k-points) on 16 vCPUs (AMD EPYC), summing to 6.2 min.", "PBEsol+U single point, 6 runs (21 atoms, 12 k-points, spin-polarised): 7 to 14 s each on 4 vCPUs, summing to 77 s.", "PBEsol+U search for the lowest filling of the orbitals (21 atoms, 12 k-points, spin-polarised, light settings): 85 s on 4 vCPUs (Intel Xeon).", "Together these used 1.8 vCPU-hours."]}}